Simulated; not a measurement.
{"formula": "C16H32CoN6O14", "space_group": "P-1", "property": "refractive index and optical absorption", "method": {"name": "r²SCAN+rVV10 by independent particles, moved to HSE06's gap, without excitons, local fields, phonons or spin–orbit coupling", "program": "dft", "known_error": "We have no test on magnets, and in our tests on 54 other crystals with direct gaps over 1.2 eV, it missed the refractive index measured below the gap by 3% on average."}, "notes": ["The onsets share the error of HSE06's gap. In our tests on 44 magnetic insulators of 3d metals, HSE06 missed the measured gap, mostly an edge of absorption, by 0.7 eV on average, and was usually too wide.", "Coordinates of k are in the reciprocal axes of the conventional cell.", "The remaining notes are on the crystal's structure and ground state.", "Without a U, the gap in r²SCAN+rVV10 of a compound with moments on an open d shell can be several times too narrow.", "r²SCAN+rVV10 can choose the wrong magnetic order, or give one to a crystal that really has none."], "caution": "Some of these results are doubtful; see the notes after them.", "values": {"refractive_index_at_long_wavelengths": 1.63, "electronic_permittivity": 2.66, "refractive_index_at_589_nm": 1.65, "refractive_index_at_589_nm_by_polarisation": {"at 24° from a": 1.49, "at 38° from c": 1.72, "at 53° from c": 1.74}, "birefringence_at_long_wavelengths": 0.223, "birefringence_at_589_nm": 0.244, "abbe_number": 39, "onset_of_direct_absorption_at_1_per_μm_eV": 4.44, "onset_above_band_gap_eV": 0.54, "onset_of_direct_absorption_at_10_per_μm_eV": 5.7, "direct_absorption_at_589_nm_per_μm": 0, "efficiency_of_an_ideal_solar_cell_0.5_μm_thick_by_direct_absorption_percent": 0.0}, "structure": {"cell": {"a": 7.426, "b": 8.741, "c": 9.747, "alpha": 108.47, "beta": 96.24, "gamma": 96.22}, "sites": [["N", "2i", 0.0184, 0.1334, 0.3229], ["N", "2i", 0.0612, 0.1726, 0.2106], ["N", "2i", 0.0858, 0.2588, 0.4447], ["H", "2i", 0.0375, 0.3708, 0.6562], ["H", "2i", 0.0553, 0.8389, 0.4241], ["H", "2i", 0.1476, 0.7347, 0.0133], ["H", "2i", 0.2032, 0.8784, 0.1654], ["H", "2i", 0.217, 0.3828, 0.065], ["H", "2i", 0.2635, 0.1405, 0.8896], ["H", "2i", 0.2473, 0.4784, 0.8647], ["H", "2i", 0.2831, 0.5814, 0.6158], ["H", "2i", 0.3169, 0.9709, 0.8957], ["H", "2i", 0.3245, 0.6486, 0.852], ["H", "2i", 0.3338, 0.0313, 0.4048], ["H", "2i", 0.3891, 0.6551, 0.2137], ["H", "2i", 0.4195, 0.7521, 0.4823], ["H", "2i", 0.4438, 0.147, 0.0918], ["H", "2i", 0.4927, 0.9457, 0.3384], ["H", "2i", 0.4917, 0.1291, 0.242], ["Co", "1a", 0, 0, 0], ["C", "2i", 0.0637, 0.2523, 0.5882], ["C", "2i", 0.1591, 0.3269, 0.2588], ["C", "2i", 0.1768, 0.3837, 0.412], ["C", "2i", 0.2283, 0.2023, 0.6632], ["C", "2i", 0.2339, 0.4242, 0.1833], ["C", "2i", 0.2699, 0.5377, 0.4976], ["C", "2i", 0.3277, 0.576, 0.2674], ["C", "2i", 0.3454, 0.6315, 0.4218], ["O", "2i", 0.1061, 0.8305, 0.0805], ["O", "2i", 0.2271, 0.5916, 0.8847], ["O", "2i", 0.2618, 0.0667, 0.9494], ["O", "2i", 0.266, 0.2679, 0.7996], ["O", "2i", 0.3099, 0.0966, 0.5855], ["O", "2i", 0.3817, 0.9899, 0.3118], ["O", "2i", 0.4528, 0.8278, 0.8282]], "relaxed_in": "r²SCAN+rVV10", "starting_structure": "a measured one from the Crystallography Open Database"}, "ground_state": {"method": "r²SCAN+rVV10", "program": "dft", "energy_above_hull_meV_per_atom": 154, "magnetic_order": "ferromagnetic", "kind_of_order_is_decided_in_this_method": false}, "notes_on_the_results": {"notes": ["Every transition is moved up by 2.23 eV, which makes the least direct gap 3.97 eV, as in HSE06. The band gap in HSE06 is 3.90 eV, and without phonons nothing is absorbed between the two.", "The transition across r²SCAN+rVV10's least direct gap, at the zone-boundary point k = (0, 0, 0.5), is forbidden or nearly so: its Kane energy 2|p|²/m is under 0.01 eV. The first transition at that point whose mean Kane energy is 1 eV or more lies 2.43 eV higher.", "Direct absorption that is under 1 per μm, but can still matter in a thick piece, begins at the least direct gap of 3.97 eV.", "Some polarisation reaches 1 per μm at 4.42 eV, but from 5.00 to 5.22 eV none does, and only at 6.38 eV do they all. The first polarisation lies at 32° from c and the last at 30° from a, 78° apart. In between, the strongest absorption falls back to 0.15 per μm, at 4.88 eV.", "Up to 11 eV, the mean ε₂, smoothed by 0.1 eV, has 5 peaks, of which the lowest in energy and the most prominent are 0.32 at 4.6 eV, 3.2 at 6.5 eV, 2.1 at 7.6 eV and 1.2 at 10.5 eV.", "The shift exceeds the gap that it corrects, so the strength of the absorption near the edge is uncertain. Where that absorption is strong, the index is uncertain too, even at long wavelengths. In a magnet one shift for all transitions is crude, and those within an ion's own shell, which colour many such crystals, are missing.", "A weaker band lies below the main absorption, and the onset at 1 per μm may be either's.", "The remaining notes are on the crystal's structure and ground state.", "Its volume ends 6% smaller than in the measured structure from which it began. The calculation leaves out thermal and zero-point expansion.", "The magnetic order is undecided, since the lowest states are too close to rank with confidence. The spins lie 7.4 Å or more apart and hardly couple, so they would be paramagnetic at all but the lowest temperatures."]}, "run_times": {"this_property": ["HSE06 single point with band energies (69 atoms, 18 k-points, bands at 7 k-points, spin-polarised): 1.9 min on 32 vCPUs (Intel Xeon).", "r²SCAN+rVV10 single point with independent-particle optics (69 atoms, 80 k-points, 273 bands, k·p interpolation between the k-points, spin-polarised): 8.3 min on 16 vCPUs (Intel Xeon).", "r²SCAN+rVV10 single point with independent-particle optics (69 atoms, 80 k-points, 1 k-point for the optics, 92 empty bands, spin-polarised): 13 min on 16 vCPUs (Intel Xeon).", "Together these used 6.6 vCPU-hours."]}}